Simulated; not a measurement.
{"material": "ScSi on GaAs(001)", "family": "semiconductors under one contact", "design": {"semiconductor": "GaAs", "face": "(001)", "contact": "ScSi"}, "name": "ScSi on GaAs(001)", "semiconductor": "GaAs", "semiconductor_face": "(001)", "contact": "ScSi", "contact_structure": "CrB type", "contact_space_group": "Cmcm", "spin": "none, so any magnetic order is left out", "terminating_element": null, "segregated_element": null, "method": "Periodic cells of alternating semiconductor and contact, each with two interfaces and its own orientation of the contact, which takes the strain. The learned potential PET-MAD chose each cell's endings and arrangement. Our DFT code then relaxed all but the semiconductor's middle in r²SCAN (PAW, 480 eV). A barrier joins r²SCAN's Fermi level to the bulk's HSE06 band edges through the electrostatic potential in that middle, with spin–orbit coupling in the valence edge. It and the interface energy are means of the cell's two interfaces. The interface energy is against the bulk semiconductor and the strained contact, whose strain energy is the learned potential's, at the chemical potentials given, which are in the middle of any range that is left free, and against the pure element for any added atoms. That with no reservoir has each cell at the potentials that favour it least, of those that the two crystals allow. A relaxation has settled once its forces are under 0.12 eV/Å and the next step promises under 0.03 eV, or once they are under 0.35 eV/Å and two steps have gained under 0.03 eV.", "check_against_measurements": {"summary": "The calculated electron barriers were compared with 84 published values, for cleanly laid metals and a few silicides on 16 semiconductors, and their difference between two semiconductors under one contact was 0.42 eV off (root mean square), or 0.38 eV without two partly finished cases. Diamond, SiC, GaN and ZnO were then set aside, as their barriers had been 0.6 to 1.2 eV off in separate checks of changing the contact, and on the other eleven it was 0.30 eV off, against 0.58 eV for predicting none, with barriers that were 0.16 eV too low on average, and nearly 0.4 eV on ZnS, ZnTe and CdTe. The difference between two contacts on one III–V crystal was worse than predicting none, and so was that between two nitrides or other such compounds on Si or Ge. On Ge, counting a later comparison, six of the seven contacts that were calculated under 0.35 eV measure 0.49 to 0.60. The ordered alloys, InAs, GaSb, AlSb, AlP, BP, BAs, BeTe, CdSe, the polar faces of CdS, compound contacts on any of these but Si and Ge, hole barriers, interface energies and the effect of changing the face are unchecked.", "properties": {"electron barrier": {"bar": "missed, with an error in a change of 0.42 eV, against a bar of 0.40 and 1.50 for predicting no change, once two partly finished cases are counted", "least_change_taken_as_resolved": "0.45 eV"}}, "failed": {"a barrier's change between two contacts on one III–V crystal": "an error in a change of 0.22 eV, against a bar of 0.40 and 0.17 for predicting no change", "a barrier's change between two nitrides or other such compounds on Si or Ge": "an error in a change of 0.36 eV, against a bar of 0.40 and 0.26 for predicting no change"}}, "notes": ["arsenic's chemical potential is against its layers as r²SCAN relaxed them, which lie much further apart than in grey arsenic", "every interface is clean and at 0 K; the search lets the outer 3 to 4 Å of each crystal mix, which for a reactive metal can take up most or all of the contact, as that may be only 11 Å thick", "the search is short and can miss the lowest arrangement, and the barriers have no image lowering or band bending", "the k-mesh is shifted to leave out the zone's centre, so states at a band's very edge aren't sampled; a negative barrier means that the Fermi level lies in the band, and its size is rough", "VASP supplied the band edges' small steps from the k-mesh to the true extrema, and the spin–orbit shift"], "caution": "Some of these results are doubtful; see the notes after them.", "electron_barrier_eV": 0.34, "hole_barrier_eV": 0.88, "hse06_band_gap_eV": 1.23, "interface_energy_J_per_m2": 0.16, "interface_energy_with_no_reservoir_J_per_m2": 1.18, "values_are": "means over the cells", "cells_without_a_result": 0, "barrier_standard_error_eV": 0.1, "barrier_standard_error_is": "from the 0.14 eV by which such a contact's cells usually scatter", "chemical_potentials_against_the_elements_eV": {"Ga": -0.45, "As": -0.45, "Sc": -0.89, "Si": -0.89}, "cells": [{"contact_face": "(021)", "contact_strains_percent": [0.5, -2.3], "area_angstrom2": 96.5, "formula": "As55Ga48Sc42Si32", "electron_barrier_eV": 0.3, "hole_barrier_eV": 0.93, "interface_energy_J_per_m2": 0.05, "rough_electron_barriers_at_the_semiconductors_upper_and_lower_faces_from_the_field_in_its_middle_eV": [0.45, 0.15], "k_mesh": [4, 2, 1], "largest_force_eV_per_angstrom": 0.062, "relaxation_settled": true, "thickest_mixed_layer_angstrom": 1.6, "contact_atoms": 74, "contact_atoms_over_3.6_angstrom_from_the_semiconductors": 51, "structure_from_the_learned_potential": {"lattice_angstrom": [[8.019, 0.0, 0.0], [0.0, 12.029, 0.0], [3.913, 0.374, 38.616]], "species": ["Sc", "Sc", "Sc", "Sc", "Sc", "Sc", "Sc", "Sc", "Si", "Si", "Si", "Si", "Si", "Si", "Si", "Si", "Sc", "Sc", "Sc", "Sc", "Sc", "Sc", "Sc", "Sc", "Ga", "As", "As", "As", "As", "As", "As", "Sc", "Sc", "Ga", "Ga", "Ga", "Ga", "Ga", "As", "As", "As", "As", "As", "As", "Ga", "Ga", "Ga", "Ga", "Ga", "Ga", "As", "As", "As", "As", "As", "As", "Ga", "Ga", "Ga", "Ga", "Ga", "Ga", "As", "As", "As", "As", "As", "As", "Ga", "Ga", "Ga", "Ga", "Ga", "Ga", "As", "As", "As", "As", "As", "As", "Ga", "Ga", "Ga", "Ga", "Ga", "Ga", "As", "As", "As", "As", "As", "As", "Ga", "Ga", "Ga", "Ga", "Ga", "Ga", "As", "As", "As", "As", "As", "As", "Ga", "Ga", "Ga", "Ga", "Ga", "Ga", "As", "As", "As", "As", "As", "As", "Ga", "Ga", "Ga", "Ga", "Ga", "Ga", "As", "As", "As", "As", "As", "As", "As", "Sc", "Sc", "Sc", "Sc", "Sc", "Sc", "Sc", "Sc", "Si", "Si", "Si", "Si", "Si", "Si", "Si", "Si", "Sc", "Sc", "Sc", "Sc", "Sc", "Sc", "Sc", "Sc", "Si", "Si", "Si", "Si", "Si", "Si", "Si", "Si", "Sc", "Sc", "Sc", "Sc", "Sc", "Sc", "Sc", "Sc", "Si", "Si", "Si", "Si", "Si", "Si", "Si", "Si"], "cartesian_positions_angstrom": [[2.087, 3.597, -16.575], [6.131, 3.601, -16.564], [0.092, 9.605, -16.499], [4.103, 9.606, -16.5], [6.111, 0.304, -16.391], [0.094, 6.328, -16.367], [2.106, 0.301, -16.38], [4.103, 6.343, -16.366], [0.103, 1.852, -15.334], [4.115, 1.865, -15.312], [6.106, 7.835, -15.187], [2.092, 7.822, -15.171], [4.093, 4.194, -14.725], [0.115, 4.15, -14.67], [6.1, 10.181, -14.629], [2.095, 10.17, -14.6], [4.097, 11.724, -13.593], [0.092, 11.693, -13.591], [6.182, 5.645, -13.528], [6.155, 2.417, -13.498], [2.098, 2.408, -13.494], [2.05, 5.651, -13.477], [4.104, 8.422, -13.417], [0.077, 8.434, -13.396], [4.258, 4.053, -12.258], [0.191, 1.667, -11.723], [3.981, 1.687, -11.626], [8.012, 6.372, -11.539], [4.031, 6.394, -11.49], [4.144, 10.135, -11.317], [7.944, 10.114, -11.309], [6.111, 0.204, -10.988], [7.854, 3.92, -10.549], [2.028, 10.127, -10.022], [2.111, 1.828, -10.031], [2.018, 6.222, -10.013], [5.962, 6.131, -9.92], [6.036, 9.852, -9.71], [5.961, 3.899, -8.736], [1.961, 4.023, -8.726], [2.006, 8.13, -8.527], [2.021, 12.007, -8.467], [6.034, 0.017, -8.432], [6.019, 7.942, -8.349], [7.926, 4.028, -7.164], [4.021, 4.002, -7.171], [4.031, 12.01, -7.072], [0.003, 0.001, -7.056], [3.954, 8.025, -7.046], [0.058, 8.021, -7.037], [4.005, 2.015, -5.711], [3.995, 5.986, -5.71], [4.003, 10.023, -5.65], [8.02, 2.037, -5.702], [8.032, 5.993, -5.692], [8.032, 10.028, -5.652], [6.015, 10.024, -4.253], [6.015, 2.005, -4.253], [6.015, 6.015, -4.253], [2.005, 10.024, -4.253], [2.005, 2.005, -4.253], [2.005, 6.015, -4.253], [6.015, 0.0, -2.835], [6.015, 4.01, -2.835], [6.015, 8.019, -2.835], [2.005, 12.029, -2.835], [2.005, 4.01, -2.835], [2.005, 8.019, -2.835], [0.0, 8.019, -1.418], [0.0, 0.0, -1.418], [0.0, 4.01, -1.418], [4.01, 8.019, -1.418], [4.01, 0.0, -1.418], [4.01, 4.01, -1.418], [0.0, 10.024, 0.0], [0.0, 2.005, 0.0], [0.0, 6.015, 0.0], [4.01, 10.024, 0.0], [4.01, 2.005, 0.0], [4.01, 6.015, 0.0], [2.005, 6.015, 1.418], [2.005, 10.024, 1.418], [2.005, 2.005, 1.418], [6.015, 6.015, 1.418], [6.015, 10.024, 1.418], [6.015, 2.005, 1.418], [2.005, 8.019, 2.835], [2.005, 12.029, 2.835], [2.005, 4.01, 2.835], [6.015, 8.019, 2.835], [6.015, 12.029, 2.835], [6.015, 4.01, 2.835], [4.01, 4.01, 4.253], [4.01, 8.019, 4.253], [4.01, 0.0, 4.253], [8.019, 4.01, 4.253], [8.019, 8.019, 4.253], [8.019, 0.0, 4.253], [3.988, 6.03, 5.685], [3.987, 10.004, 5.682], [4.003, 2.008, 5.662], [8.038, 6.03, 5.684], [8.038, 10.004, 5.681], [8.026, 2.008, 5.663], [6.014, 2.015, 7.054], [6.012, 9.948, 7.053], [6.012, 6.088, 7.059], [2.005, 2.017, 7.085], [2.002, 10.016, 7.151], [2.002, 6.023, 7.156], [6.014, 11.967, 8.365], [6.015, 4.079, 8.398], [2.005, 0.041, 8.529], [2.005, 3.98, 8.554], [1.998, 8.018, 8.631], [6.007, 8.017, 8.611], [7.951, 11.966, 9.833], [4.077, 11.964, 9.833], [7.954, 4.083, 9.874], [4.077, 4.085, 9.875], [-0.01, 8.026, 10.08], [4.004, 8.025, 10.08], [4.792, 1.985, 11.118], [7.228, 1.985, 11.119], [4.019, 10.145, 11.468], [8.013, 10.146, 11.468], [8.014, 5.927, 11.518], [4.016, 5.928, 11.518], [2.003, 1.939, 12.2], [0.043, 3.658, 13.141], [3.965, 3.657, 13.143], [2.006, 9.702, 13.208], [6.016, 9.702, 13.218], [0.016, 0.376, 13.265], [3.995, 0.376, 13.266], [6.015, 6.41, 13.285], [2.007, 6.414, 13.284], [0.003, 7.947, 14.391], [4.009, 7.947, 14.392], [6.013, 1.892, 14.419], [2.005, 1.901, 14.556], [6.015, 4.234, 14.946], [2.004, 4.274, 15.008], [4.005, 10.239, 15.069], [0.003, 10.239, 15.069], [6.015, 11.789, 16.126], [2.005, 11.768, 16.156], [8.01, 5.789, 16.158], [4.02, 5.789, 16.157], [6.014, 8.499, 16.295], [2.004, 8.494, 16.299], [7.978, 2.5, 16.301], [4.049, 2.501, 16.302], [4.011, 10.033, 17.446], [-0.002, 10.034, 17.446], [6.016, 4.047, 17.417], [2.003, 4.027, 17.414], [4.013, 0.33, 17.988], [-0.002, 0.33, 17.989], [6.015, 6.365, 17.992], [2.005, 6.356, 17.99], [4.009, 7.885, 19.145], [0.0, 7.885, 19.145], [6.018, 1.866, 19.11], [2.004, 1.859, 19.099], [4.01, 4.602, 19.243], [-0.002, 4.603, 19.25], [6.015, 10.603, 19.268], [2.004, 10.604, 19.268], [4.012, 0.097, 20.392], [-0.001, 0.104, 20.396], [6.014, 6.138, 20.394], [2.003, 6.135, 20.393], [4.01, 2.429, 20.91], [0.004, 2.441, 20.924], [6.011, 8.454, 20.988], [2.004, 8.454, 20.98]]}, "structure_relaxed_in_r2scan": {"lattice_angstrom": [[8.019, 0.0, 0.0], [0.0, 12.029, 0.0], [3.901, 0.434, 38.656]], "species": ["Sc", "Sc", "Sc", "Sc", "Sc", "Sc", "Sc", "Sc", "Si", "Si", "Si", "Si", "Si", "Si", "Si", "Si", "Sc", "Sc", "Sc", "Sc", "Sc", "Sc", "Sc", "Sc", "Ga", "As", "As", "As", "As", "As", "As", "Sc", "Sc", "Ga", "Ga", "Ga", "Ga", "Ga", "As", "As", "As", "As", "As", "As", "Ga", "Ga", "Ga", "Ga", "Ga", "Ga", "As", "As", "As", "As", "As", "As", "Ga", "Ga", "Ga", "Ga", "Ga", "Ga", "As", "As", "As", "As", "As", "As", "Ga", "Ga", "Ga", "Ga", "Ga", "Ga", "As", "As", "As", "As", "As", "As", "Ga", "Ga", "Ga", "Ga", "Ga", "Ga", "As", "As", "As", "As", "As", "As", "Ga", "Ga", "Ga", "Ga", "Ga", "Ga", "As", "As", "As", "As", "As", "As", "Ga", "Ga", "Ga", "Ga", "Ga", "Ga", "As", "As", "As", "As", "As", "As", "Ga", "Ga", "Ga", "Ga", "Ga", "Ga", "As", "As", "As", "As", "As", "As", "As", "Sc", "Sc", "Sc", "Sc", "Sc", "Sc", "Sc", "Sc", "Si", "Si", "Si", "Si", "Si", "Si", "Si", "Si", "Sc", "Sc", "Sc", "Sc", "Sc", "Sc", "Sc", "Sc", "Si", "Si", "Si", "Si", "Si", "Si", "Si", "Si", "Sc", "Sc", "Sc", "Sc", "Sc", "Sc", "Sc", "Sc", "Si", "Si", "Si", "Si", "Si", "Si", "Si", "Si"], "cartesian_positions_angstrom": [[2.099, 3.573, -16.577], [6.144, 3.58, -16.562], [0.099, 9.563, -16.488], [4.114, 9.561, -16.487], [6.122, 0.29, -16.408], [0.109, 6.327, -16.388], [2.117, 0.283, -16.391], [4.111, 6.332, -16.387], [0.12, 1.832, -15.328], [4.124, 1.856, -15.303], [6.117, 7.815, -15.188], [2.105, 7.8, -15.157], [4.108, 4.198, -14.712], [0.128, 4.152, -14.694], [6.104, 10.139, -14.601], [2.106, 10.145, -14.574], [4.113, 11.709, -13.59], [0.089, 11.673, -13.582], [6.216, 5.629, -13.553], [6.184, 2.42, -13.499], [2.101, 2.417, -13.495], [2.05, 5.641, -13.474], [4.118, 8.437, -13.401], [0.08, 8.452, -13.395], [4.356, 4.054, -12.21], [0.201, 1.637, -11.721], [3.951, 1.694, -11.617], [7.999, 6.434, -11.514], [4.007, 6.407, -11.46], [4.15, 10.15, -11.28], [7.93, 10.128, -11.275], [6.103, 0.25, -10.967], [7.783, 3.923, -10.653], [2.025, 10.153, -10.02], [2.079, 1.869, -10.028], [1.986, 6.208, -10.012], [5.956, 6.132, -9.916], [6.033, 9.842, -9.708], [5.977, 3.895, -8.712], [1.92, 4.047, -8.697], [2.003, 8.136, -8.528], [2.015, 12.039, -8.454], [6.029, 0.004, -8.404], [6.016, 7.938, -8.333], [7.926, 4.04, -7.165], [4.007, 4.011, -7.2], [4.024, 12.022, -7.068], [0.003, 0.01, -7.058], [3.947, 8.02, -7.047], [0.063, 8.024, -7.041], [4.004, 2.031, -5.702], [3.992, 5.982, -5.698], [4.0, 10.026, -5.642], [8.018, 2.043, -5.688], [8.03, 6.0, -5.674], [8.032, 10.034, -5.644], [6.015, 10.024, -4.253], [6.015, 2.005, -4.253], [6.015, 6.015, -4.253], [2.005, 10.024, -4.253], [2.005, 2.005, -4.253], [2.005, 6.015, -4.253], [6.015, 0.0, -2.835], [6.015, 4.01, -2.835], [6.015, 8.019, -2.835], [2.005, 12.029, -2.835], [2.005, 4.01, -2.835], [2.005, 8.019, -2.835], [0.0, 8.019, -1.418], [0.0, 0.0, -1.418], [0.0, 4.01, -1.418], [4.01, 8.019, -1.418], [4.01, 0.0, -1.418], [4.01, 4.01, -1.418], [0.0, 10.024, 0.0], [0.0, 2.005, 0.0], [0.0, 6.015, 0.0], [4.01, 10.024, 0.0], [4.01, 2.005, 0.0], [4.01, 6.015, 0.0], [2.005, 6.015, 1.418], [2.005, 10.024, 1.418], [2.005, 2.005, 1.418], [6.015, 6.015, 1.418], [6.015, 10.024, 1.418], [6.015, 2.005, 1.418], [2.005, 8.019, 2.835], [2.005, 12.029, 2.835], [2.005, 4.01, 2.835], [6.015, 8.019, 2.835], [6.015, 12.029, 2.835], [6.015, 4.01, 2.835], [4.01, 4.01, 4.253], [4.01, 8.019, 4.253], [4.01, 0.0, 4.253], [8.019, 4.01, 4.253], [8.019, 8.019, 4.253], [8.019, 0.0, 4.253], [3.99, 6.026, 5.672], [3.99, 10.009, 5.67], [4.004, 2.007, 5.659], [8.037, 6.026, 5.672], [8.038, 10.009, 5.671], [8.024, 2.007, 5.659], [6.014, 2.011, 7.063], [6.013, 9.943, 7.054], [6.014, 6.083, 7.058], [2.005, 2.013, 7.083], [2.004, 10.017, 7.142], [2.004, 6.014, 7.145], [6.013, 11.965, 8.372], [6.014, 4.073, 8.4], [2.004, 0.035, 8.521], [2.004, 3.978, 8.544], [2.002, 8.015, 8.589], [6.012, 8.012, 8.58], [7.956, 11.971, 9.844], [4.071, 11.97, 9.845], [7.956, 4.073, 9.882], [4.072, 4.073, 9.882], [-0.0, 8.014, 10.055], [4.005, 8.013, 10.056], [4.787, 1.981, 11.099], [7.24, 1.981, 11.1], [4.02, 10.116, 11.434], [8.009, 10.118, 11.432], [8.016, 5.938, 11.488], [4.013, 5.938, 11.488], [2.004, 1.972, 12.17], [0.055, 3.639, 13.155], [3.952, 3.638, 13.154], [2.003, 9.693, 13.23], [6.015, 9.672, 13.245], [0.037, 0.374, 13.267], [3.971, 0.374, 13.266], [6.014, 6.393, 13.307], [2.004, 6.402, 13.31], [-0.002, 7.922, 14.406], [4.01, 7.919, 14.408], [6.013, 1.877, 14.423], [2.005, 1.876, 14.555], [6.014, 4.219, 14.938], [2.003, 4.264, 15.009], [4.013, 10.239, 15.068], [-0.004, 10.24, 15.068], [6.013, 11.764, 16.155], [2.006, 11.75, 16.163], [8.007, 5.77, 16.177], [4.021, 5.771, 16.179], [6.014, 8.5, 16.294], [2.004, 8.495, 16.293], [7.979, 2.497, 16.288], [4.049, 2.498, 16.291], [4.009, 10.033, 17.467], [-0.002, 10.032, 17.47], [6.016, 4.039, 17.442], [2.003, 4.013, 17.437], [4.014, 0.328, 18.002], [-0.004, 0.33, 18.0], [6.013, 6.377, 17.995], [2.004, 6.363, 17.997], [4.007, 7.885, 19.176], [-0.0, 7.888, 19.177], [6.018, 1.866, 19.141], [2.003, 1.85, 19.12], [4.008, 4.627, 19.251], [0.001, 4.632, 19.261], [6.015, 10.634, 19.285], [2.003, 10.645, 19.285], [4.012, 0.118, 20.43], [-0.002, 0.126, 20.434], [6.013, 6.167, 20.414], [2.002, 6.163, 20.413], [4.012, 2.462, 20.924], [0.002, 2.474, 20.941], [6.012, 8.489, 20.992], [2.003, 8.494, 20.98]]}}, {"contact_face": "(110)", "contact_strains_percent": [0.9, -2.1], "area_angstrom2": 96.5, "formula": "As52Ga48Sc42Si30", "electron_barrier_eV": 0.39, "hole_barrier_eV": 0.84, "interface_energy_J_per_m2": 0.27, "k_mesh": [4, 4, 1], "largest_force_eV_per_angstrom": 0.063, "relaxation_settled": true, "thickest_mixed_layer_angstrom": 2.1, "contact_atoms": 72, "contact_atoms_over_3.6_angstrom_from_the_semiconductors": 50, "structure_from_the_learned_potential": {"lattice_angstrom": [[4.01, 8.019, 0.0], [-8.019, 8.019, 0.0], [-4.373, 2.881, 37.433]], "species": ["Si", "Si", "Si", "Si", "Si", "Si", "Si", "Si", "Si", "Si", "Sc", "Sc", "Sc", "Sc", "Sc", "Sc", "Sc", "Sc", "Sc", "Sc", "As", "As", "As", "As", "As", "Ga", "Ga", "Ga", "Ga", "Ga", "Sc", "Ga", "As", "As", "As", "As", "As", "As", "Ga", "Ga", "Ga", "Ga", "Ga", "Ga", "As", "As", "As", "As", "As", "As", "Ga", "Ga", "Ga", "Ga", "Ga", "Ga", "As", "As", "As", "As", "As", "As", "Ga", "Ga", "Ga", "Ga", "Ga", "Ga", "As", "As", "As", "As", "As", "As", "Ga", "Ga", "Ga", "Ga", "Ga", "Ga", "As", "As", "As", "As", "As", "As", "Ga", "Ga", "Ga", "Ga", "Ga", "Ga", "As", "As", "As", "As", "As", "As", "Ga", "Ga", "Ga", "Ga", "Ga", "Ga", "As", "As", "As", "As", "As", "As", "Ga", "Ga", "Ga", "Ga", "Ga", "Ga", "Sc", "As", "As", "As", "As", "As", "Sc", "Sc", "Sc", "Sc", "Sc", "Sc", "Sc", "Sc", "Sc", "Sc", "Si", "Si", "Si", "Si", "Si", "Si", "Si", "Si", "Si", "Si", "Sc", "Sc", "Sc", "Sc", "Sc", "Sc", "Sc", "Sc", "Sc", "Sc", "Si", "Si", "Si", "Si", "Si", "Si", "Si", "Si", "Si", "Si", "Sc", "Sc", "Sc", "Sc", "Sc", "Sc", "Sc", "Sc", "Sc", "Sc"], "cartesian_positions_angstrom": [[-2.706, 3.213, -15.255], [0.516, 4.793, -15.256], [-1.919, 9.613, -15.234], [-4.296, 14.392, -15.222], [-5.12, 7.964, -15.205], [1.459, 6.887, -14.585], [-1.734, 5.303, -14.557], [-4.178, 10.086, -14.546], [-7.36, 8.459, -14.527], [-0.947, 11.704, -14.508], [-0.485, 2.772, -13.734], [0.346, 9.225, -13.714], [-2.94, 7.597, -13.622], [-5.322, 12.397, -13.631], [-2.106, 13.988, -13.544], [3.051, 7.527, -12.483], [-0.063, 6.012, -12.454], [-3.158, 4.322, -12.452], [-2.596, 10.783, -12.446], [-5.644, 9.092, -12.432], [-1.291, 8.578, -11.819], [2.038, 9.91, -11.744], [1.056, 3.436, -11.758], [-4.342, 6.579, -11.54], [-3.81, 13.295, -11.491], [-4.758, 10.996, -10.508], [-1.875, 6.193, -10.331], [1.666, 6.093, -10.184], [-2.076, 14.064, -9.898], [-1.353, 9.852, -9.631], [-0.049, 2.257, -9.676], [1.06, 10.013, -9.48], [-6.196, 8.209, -8.742], [-1.977, 4.101, -8.586], [2.051, 4.135, -8.599], [2.044, 7.984, -8.499], [-1.952, 12.02, -8.528], [-2.066, 7.874, -8.46], [-4.148, 8.069, -7.191], [-7.993, 7.986, -7.074], [-0.014, 7.956, -7.079], [-4.002, 12.059, -7.1], [-3.974, 4.034, -7.05], [-0.009, 3.996, -7.059], [0.007, 1.98, -5.672], [0.017, 5.982, -5.654], [0.004, 10.002, -5.687], [-4.035, 6.069, -5.701], [-4.029, 10.036, -5.711], [-3.998, 14.029, -5.659], [-6.015, 6.015, -4.253], [-6.015, 10.024, -4.253], [2.005, 6.015, -4.253], [-2.005, 2.005, -4.253], [-2.005, 6.015, -4.253], [-2.005, 10.024, -4.253], [-6.015, 8.019, -2.835], [2.005, 4.01, -2.835], [2.005, 8.019, -2.835], [-2.005, 4.01, -2.835], [-2.005, 8.019, -2.835], [-2.005, 12.029, -2.835], [-4.01, 4.01, -1.418], [-4.01, 8.019, -1.418], [-4.01, 12.029, -1.418], [0.0, 0.0, -1.418], [0.0, 4.01, -1.418], [0.0, 8.019, -1.418], [-4.01, 6.015, 0.0], [-4.01, 10.024, 0.0], [-4.01, 14.034, 0.0], [0.0, 2.005, 0.0], [0.0, 6.015, 0.0], [0.0, 10.024, 0.0], [-2.005, 2.005, 1.418], [-2.005, 6.015, 1.418], [-2.005, 10.024, 1.418], [-6.015, 6.015, 1.418], [-6.015, 10.024, 1.418], [2.005, 6.015, 1.418], [-2.005, 4.01, 2.835], [-2.005, 8.019, 2.835], [-2.005, 12.029, 2.835], [-6.015, 8.019, 2.835], [2.005, 4.01, 2.835], [2.005, 8.019, 2.835], [0.0, 0.0, 4.253], [0.0, 4.01, 4.253], [0.0, 8.019, 4.253], [-4.01, 4.01, 4.253], [-4.01, 8.019, 4.253], [-4.01, 12.029, 4.253], [-0.038, 1.999, 5.686], [0.04, 6.035, 5.688], [0.006, 10.037, 5.656], [-4.004, 6.011, 5.728], [-3.997, 10.019, 5.674], [-4.034, 14.012, 5.684], [-6.016, 10.004, 7.037], [-1.972, 10.1, 7.052], [-2.051, 14.004, 7.092], [-1.943, 6.015, 7.095], [1.948, 9.995, 7.12], [2.017, 6.069, 7.158], [1.99, 3.992, 8.448], [-6.235, 7.988, 8.446], [-1.903, 3.991, 8.493], [-1.881, 8.124, 8.51], [1.992, 8.044, 8.674], [-1.977, 12.014, 8.7], [-4.131, 8.007, 9.542], [0.084, 3.234, 9.786], [-3.765, 4.215, 10.003], [-4.196, 12.101, 10.016], [-0.018, 0.596, 10.113], [0.049, 7.662, 10.237], [-1.958, 9.964, 10.668], [-4.62, 9.78, 11.163], [-3.598, 6.414, 11.226], [0.553, 10.385, 11.714], [-4.603, 13.745, 11.828], [-0.084, 4.238, 11.968], [2.015, 8.051, 12.425], [-6.974, 9.891, 12.538], [-1.257, 6.485, 12.615], [-4.579, 4.671, 12.846], [-3.678, 11.45, 12.914], [-4.048, 8.105, 13.59], [-1.738, 3.218, 13.76], [1.622, 4.905, 13.83], [-0.94, 9.709, 13.868], [-3.232, 14.521, 13.913], [-0.442, 0.788, 14.652], [0.412, 7.21, 14.671], [-2.791, 5.518, 14.763], [-5.277, 10.399, 14.785], [-2.037, 12.012, 14.934], [-1.902, 7.662, 15.315], [-5.022, 6.132, 15.378], [0.493, 2.886, 15.394], [1.324, 9.286, 15.388], [-4.296, 12.525, 15.504], [-0.606, 5.199, 16.405], [-3.063, 9.964, 16.413], [2.577, 6.825, 16.41], [0.195, 11.59, 16.425], [-6.25, 8.398, 16.39], [-3.368, 6.724, 17.472], [-5.834, 11.518, 17.496], [-0.204, 8.314, 17.442], [-2.57, 13.167, 17.509], [-1.002, 1.899, 17.471], [-4.56, 9.024, 18.498], [1.065, 5.821, 18.501], [-1.342, 10.625, 18.496], [-3.756, 15.45, 18.504], [-2.129, 4.211, 18.5], [-6.825, 9.538, 19.116], [-1.191, 6.334, 19.109], [-3.606, 11.148, 19.098], [1.998, 7.938, 19.115], [-4.392, 4.729, 19.098], [0.045, 3.825, 20.139], [-2.345, 8.643, 20.116], [-4.766, 13.455, 20.139], [0.855, 10.241, 20.129], [-5.555, 7.039, 20.125], [-2.709, 5.338, 21.196], [-5.126, 10.177, 21.193], [0.494, 6.952, 21.221], [-1.899, 11.768, 21.183], [-0.318, 0.537, 21.209]]}, "structure_relaxed_in_r2scan": {"lattice_angstrom": [[4.01, 8.019, 0.0], [-8.019, 8.019, 0.0], [-4.388, 2.877, 37.433]], "species": ["Si", "Si", "Si", "Si", "Si", "Si", "Si", "Si", "Si", "Si", "Sc", "Sc", "Sc", "Sc", "Sc", "Sc", "Sc", "Sc", "Sc", "Sc", "As", "As", "As", "As", "As", "Ga", "Ga", "Ga", "Ga", "Ga", "Sc", "Ga", "As", "As", "As", "As", "As", "As", "Ga", "Ga", "Ga", "Ga", "Ga", "Ga", "As", "As", "As", "As", "As", "As", "Ga", "Ga", "Ga", "Ga", "Ga", "Ga", "As", "As", "As", "As", "As", "As", "Ga", "Ga", "Ga", "Ga", "Ga", "Ga", "As", "As", "As", "As", "As", "As", "Ga", "Ga", "Ga", "Ga", "Ga", "Ga", "As", "As", "As", "As", "As", "As", "Ga", "Ga", "Ga", "Ga", "Ga", "Ga", "As", "As", "As", "As", "As", "As", "Ga", "Ga", "Ga", "Ga", "Ga", "Ga", "As", "As", "As", "As", "As", "As", "Ga", "Ga", "Ga", "Ga", "Ga", "Ga", "Sc", "As", "As", "As", "As", "As", "Sc", "Sc", "Sc", "Sc", "Sc", "Sc", "Sc", "Sc", "Sc", "Sc", "Si", "Si", "Si", "Si", "Si", "Si", "Si", "Si", "Si", "Si", "Sc", "Sc", "Sc", "Sc", "Sc", "Sc", "Sc", "Sc", "Sc", "Sc", "Si", "Si", "Si", "Si", "Si", "Si", "Si", "Si", "Si", "Si", "Sc", "Sc", "Sc", "Sc", "Sc", "Sc", "Sc", "Sc", "Sc", "Sc"], "cartesian_positions_angstrom": [[-2.685, 3.2, -15.258], [0.526, 4.787, -15.261], [-1.904, 9.617, -15.227], [-4.278, 14.394, -15.219], [-5.106, 7.954, -15.2], [1.465, 6.898, -14.599], [-1.726, 5.311, -14.567], [-4.176, 10.101, -14.561], [-7.347, 8.476, -14.534], [-0.935, 11.73, -14.518], [-0.475, 2.779, -13.71], [0.349, 9.236, -13.712], [-2.927, 7.603, -13.619], [-5.308, 12.433, -13.646], [-2.099, 13.994, -13.54], [3.054, 7.522, -12.519], [-0.053, 6.009, -12.486], [-3.137, 4.313, -12.49], [-2.586, 10.793, -12.494], [-5.612, 9.082, -12.453], [-1.287, 8.608, -11.805], [2.041, 9.904, -11.705], [1.101, 3.47, -11.778], [-4.326, 6.59, -11.517], [-3.803, 13.295, -11.473], [-4.72, 10.989, -10.518], [-1.818, 6.177, -10.304], [1.596, 6.092, -10.169], [-2.07, 14.07, -9.904], [-1.355, 9.841, -9.619], [0.008, 2.274, -9.734], [1.067, 10.028, -9.46], [-6.198, 8.216, -8.727], [-1.99, 4.117, -8.547], [2.037, 4.125, -8.585], [2.016, 7.981, -8.468], [-1.957, 12.02, -8.522], [-2.07, 7.861, -8.435], [-4.161, 8.066, -7.192], [-8.007, 7.996, -7.072], [-0.028, 7.94, -7.053], [-4.01, 12.053, -7.103], [-3.985, 4.033, -7.043], [-0.006, 3.995, -7.062], [0.005, 1.986, -5.658], [0.014, 5.97, -5.635], [-0.003, 10.0, -5.673], [-4.041, 6.072, -5.685], [-4.026, 10.03, -5.699], [-3.999, 14.029, -5.654], [-6.015, 6.015, -4.253], [-6.015, 10.024, -4.253], [2.005, 6.015, -4.253], [-2.005, 2.005, -4.253], [-2.005, 6.015, -4.253], [-2.005, 10.024, -4.253], [-6.015, 8.019, -2.835], [2.005, 4.01, -2.835], [2.005, 8.019, -2.835], [-2.005, 4.01, -2.835], [-2.005, 8.019, -2.835], [-2.005, 12.029, -2.835], [-4.01, 4.01, -1.418], [-4.01, 8.019, -1.418], [-4.01, 12.029, -1.418], [0.0, 0.0, -1.418], [0.0, 4.01, -1.418], [0.0, 8.019, -1.418], [-4.01, 6.015, 0.0], [-4.01, 10.024, 0.0], [-4.01, 14.034, 0.0], [0.0, 2.005, 0.0], [0.0, 6.015, 0.0], [0.0, 10.024, 0.0], [-2.005, 2.005, 1.418], [-2.005, 6.015, 1.418], [-2.005, 10.024, 1.418], [-6.015, 6.015, 1.418], [-6.015, 10.024, 1.418], [2.005, 6.015, 1.418], [-2.005, 4.01, 2.835], [-2.005, 8.019, 2.835], [-2.005, 12.029, 2.835], [-6.015, 8.019, 2.835], [2.005, 4.01, 2.835], [2.005, 8.019, 2.835], [0.0, 0.0, 4.253], [0.0, 4.01, 4.253], [0.0, 8.019, 4.253], [-4.01, 4.01, 4.253], [-4.01, 8.019, 4.253], [-4.01, 12.029, 4.253], [-0.04, 2.003, 5.678], [0.044, 6.035, 5.68], [0.011, 10.031, 5.639], [-4.012, 6.01, 5.709], [-3.99, 10.02, 5.656], [-4.031, 14.017, 5.668], [-6.009, 10.003, 7.027], [-1.965, 10.092, 7.05], [-2.051, 14.006, 7.096], [-1.955, 6.006, 7.079], [1.944, 9.979, 7.13], [2.029, 6.073, 7.167], [2.015, 3.993, 8.44], [-6.244, 8.0, 8.435], [-1.91, 3.997, 8.474], [-1.881, 8.104, 8.476], [2.001, 8.041, 8.682], [-1.983, 11.992, 8.681], [-4.127, 8.012, 9.508], [0.081, 3.221, 9.748], [-3.78, 4.2, 9.978], [-4.177, 12.052, 10.029], [-0.01, 0.634, 10.162], [0.023, 7.588, 10.202], [-1.95, 9.889, 10.728], [-4.652, 9.746, 11.164], [-3.619, 6.409, 11.196], [0.584, 10.433, 11.713], [-4.589, 13.706, 11.82], [-0.076, 4.282, 11.915], [2.016, 8.074, 12.418], [-7.004, 9.93, 12.538], [-1.28, 6.506, 12.618], [-4.564, 4.682, 12.845], [-3.677, 11.435, 12.92], [-4.002, 8.129, 13.567], [-1.721, 3.231, 13.747], [1.615, 4.895, 13.82], [-0.934, 9.688, 13.829], [-3.257, 14.51, 13.916], [-0.448, 0.789, 14.652], [0.407, 7.205, 14.662], [-2.788, 5.522, 14.744], [-5.274, 10.386, 14.76], [-2.037, 12.012, 14.918], [-1.903, 7.673, 15.32], [-5.027, 6.146, 15.357], [0.49, 2.902, 15.385], [1.311, 9.305, 15.374], [-4.304, 12.528, 15.492], [-0.616, 5.219, 16.404], [-3.073, 9.989, 16.41], [2.566, 6.839, 16.41], [0.185, 11.614, 16.419], [-6.258, 8.416, 16.387], [-3.361, 6.708, 17.467], [-5.826, 11.503, 17.489], [-0.198, 8.301, 17.432], [-2.565, 13.156, 17.494], [-0.993, 1.889, 17.459], [-4.557, 9.016, 18.488], [1.068, 5.809, 18.488], [-1.34, 10.615, 18.483], [-3.754, 15.443, 18.488], [-2.127, 4.203, 18.49], [-6.828, 9.548, 19.121], [-1.193, 6.344, 19.117], [-3.609, 11.154, 19.106], [1.992, 7.947, 19.115], [-4.396, 4.735, 19.102], [0.04, 3.834, 20.143], [-2.346, 8.654, 20.121], [-4.77, 13.466, 20.129], [0.845, 10.25, 20.13], [-5.569, 7.047, 20.114], [-2.704, 5.32, 21.182], [-5.119, 10.162, 21.186], [0.505, 6.94, 21.21], [-1.889, 11.754, 21.179], [-0.311, 0.517, 21.196]]}}], "notes_on_the_results": {"notes": ["in cells 1 and 2 the two interfaces together are rich in the semiconductor's anions, as the search could choose among a face's endings and add atoms; a real contact with fewer to draw on could have another barrier", "at electron barriers under 0.23 eV the Fermi level is inside r²SCAN's own conduction band, whose electrons may hold the barrier up", "in all of its cells the two crystals have mixed, so the interface isn't abrupt: the barrier there is that of the mixed layer found, and not of the contact's own crystal and face, and the interface energy includes the heat of that reaction, as far as this thin cell and short search let it go", "the search could add or remove atoms at the chemical potentials given, as if from a reservoir, and the interface energy includes what that gained; had the two crystals been their only source, with pure elements left over, the same cells would give 1.18 J/m², or less if those elements reacted in turn", "the calculated gap is 0.2 to 0.4 eV narrower than the measured one"]}, "run_times": ["structure search with the learned potential PET-MAD, 5 runs (111 to 178 atoms): 430 to 809 s each on 16 vCPUs (AMD EPYC, Intel Xeon).", "r²SCAN relaxation in our DFT code, 2 runs (172 to 177 atoms): 188 to 228 s each on 16 vCPUs (AMD EPYC).", "r²SCAN single point in our DFT code (177 atoms): 331 s on 60 vCPUs (AMD EPYC).", "r²SCAN single point in our DFT code (172 atoms): 456 s on 60 vCPUs (AMD EPYC)."]}